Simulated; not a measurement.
{"formula": "TlBr2", "space_group": "Pnna", "property": "refractive index and optical absorption", "method": {"name": "r²SCAN+rVV10 by independent particles, moved to HSE06's gap, without excitons, local fields, phonons or spin–orbit coupling", "program": "dft", "known_error": "In our tests on 54 crystals with direct gaps over 1.2 eV, it missed the refractive index measured below the gap by 3% on average, while Abbe numbers were about a quarter too high, and absorption near the edge was often only half the measured."}, "notes": ["If p, d or f levels of Tl form a band edge, spin–orbit coupling mixes them, which can brighten a weak or forbidden transition, though not one that parity forbids, and can shrink the spread between polarisations.", "The onsets share the error of HSE06's gap. In our tests on 150 semiconductors to which it gave 1 to 4 eV, HSE06 missed the measured gap by 0.3 eV on average, and was up to about 1 eV too narrow in ionic ones.", "The remaining notes are on the crystal's structure and ground state.", "The gap of a halide in r²SCAN+rVV10 is typically 25 to 35% too narrow, by our tests."], "structure": {"cell": {"a": 7.986, "b": 10.144, "c": 10.429}, "sites": [["Tl", "4c", 0.25, 0, 0.1779], ["Tl", "4d", 0.676, 0.25, 0.25], ["Br", "8e", -0.0055, 0.0503, 0.3248], ["Br", "8e", 0.1432, 0.6956, 0.4599]], "relaxed_in": "r²SCAN+rVV10", "starting_structure": "a measured one from the Crystallography Open Database"}, "values": {"refractive_index_at_long_wavelengths": 2.12, "electronic_permittivity": 4.51, "refractive_index_at_589_nm": 2.29, "refractive_index_at_589_nm_by_polarisation": {"along a": 2.28, "along b": 2.3, "along c": 2.29}, "birefringence_at_long_wavelengths": 0.013, "birefringence_at_589_nm": 0.017, "abbe_number": null, "onset_of_direct_absorption_at_1_per_μm_eV": 2.67, "onset_above_band_gap_eV": 0.34, "onset_of_direct_absorption_at_10_per_μm_eV": 2.9, "direct_absorption_at_589_nm_per_μm": 0, "efficiency_of_an_ideal_solar_cell_0.5_μm_thick_by_direct_absorption_percent": 9.7}, "ground_state": {"method": "r²SCAN+rVV10", "program": "dft", "energy_above_hull_meV_per_atom": 1, "magnetic_order": "none"}, "notes_on_the_results": {"notes": ["Every transition is moved up by 0.59 eV, which makes the least direct gap 2.32 eV, as in HSE06. That is also its band gap.", "The transition across r²SCAN+rVV10's least direct gap, at Γ, is forbidden or nearly so: its Kane energy 2|p|²/m is under 0.01 eV. The first transition at that point whose mean Kane energy is 1 eV or more lies 0.63 eV higher.", "Direct absorption that is under 1 per μm, but can still matter in a thick piece, begins at the least direct gap of 2.32 eV.", "Some polarisation reaches 1 per μm at 2.47 eV, and at 2.74 eV all of them do, a spread of 0.27 eV. By axis, it is first reached at 2.74 eV along a, 2.47 eV along b and 2.66 eV along c.", "Up to 9 eV, the mean ε₂, smoothed, has peaks of 3.7 at 3.5 eV, 3.6 at 5.5 eV, 5.1 at 6.3 eV and 4.2 at 7.9 eV.", "The mean index rises by 0.2106 from 656 to 486 nm, for an Abbe number of 6.1, which doesn't count, since the crystal absorbs at or near those wavelengths.", "Sunlight (AM1.5G) offers 8.6 mA/cm² above the band gap of 2.32 eV, of which a film 500 nm thick on a mirror, with no reflection at its front, absorbs 5.2. With only the radiative loss of a perfect absorber with that gap, a film's efficiency would be 9.7%."]}, "run_times": {"this_property": ["HSE06 single point with band energies (24 atoms, 12 k-points, bands at 7 k-points): 70 s on 32 vCPUs (AMD EPYC).", "r²SCAN+rVV10 single point with independent-particle optics, 2 runs (24 atoms, 24 k-points): 22 s (1 k-point for the optics, 49 empty bands) and 6.8 min (143 empty bands) on 16 vCPUs (AMD EPYC).", "Together these used 2.5 vCPU-hours."]}}